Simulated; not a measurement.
{"formula": "AgMnPdO4", "space_group": "Imma", "property": "orbital make-up of the electronic states", "method": {"name": "r²SCAN+U (U = 1.7 eV on Mn), with Löwdin's projections of the states", "program": "our DFT code", "known_error": "In our tests on eleven compounds of Cr to Ni, VASP's U, which acts on other orbitals than our DFT code's, gave the d states 1 to 9 points more of the valence edge, in one made the lowest empty state another band's, and moved the d states' centre up by up to 0.4 eV and the anion's p down by up to 0.6 in the five where those were compared, while another choice of orbitals often changes a share by 10 to 60% of itself."}, "notes": ["Our DFT code projects the states on free atoms' orbitals, made orthogonal by Löwdin's method, and our own script averages over energy, so counts and shares are approximate.", "A shell's centre is the mean energy of the middle 80% of its filled states, over all its element's atoms, and its marks are the means around their 10% and 90% points. Its count includes its share of the bonds, so a formally empty shell has one too.", "What a shell has below the lowest energy that is counted, as in the 2s bands of N, O and F, is left out, so its count can be short.", "Energies are from the valence-band top, and states are counted down to −12 eV. A shell may have gaps between its marks, so its centre is a mean and needn't be a level. Weight in a distant band can pull a mark far out, and the centre too.", "The U lowers the filled states of the shell that it acts on and raises the empty ones, so these figures depend on its size.", "The shares of the highest filled and the lowest empty state are means over any states that are degenerate with them. Those within 0.3 eV can differ, since a flatter band nearby can outweigh that state.", "The rest of the states lies in shells that aren't named, such as most elements' outer s, or in no orbital, as between the atoms. Most metals' empty p shells aren't projected on, so their neighbours' counts and shares take in part of that weight.", "The remaining notes are on the crystal's structure and ground state.", "In our tests on oxides, the gap in r²SCAN with a U missed measured ones by 0.5 eV on average, and was about as often too wide as too narrow.", "r²SCAN+U can choose the wrong magnetic order, or give one to a crystal that really has none."], "caution": "The crystal's structure or ground state is in some doubt; see the notes after the results.", "values": {"filled_shells": {"Ag 4d": {"electrons_per_atom": 9.7, "centre_eV": -2.3, "lower_mark_eV": -4.6, "upper_mark_eV": -0.8}, "Mn 3d": {"electrons_per_atom": 4.9, "centre_eV": -4.13, "lower_mark_eV": -6.5, "upper_mark_eV": -1.6}, "Pd 4d": {"electrons_per_atom": 7.9, "centre_eV": -4.29, "lower_mark_eV": -6.9, "upper_mark_eV": -1.7}, "O 2p": {"electrons_per_atom": 5.0, "centre_eV": -4.31, "lower_mark_eV": -6.7, "upper_mark_eV": -1.2}}, "shares_within_0.3_eV_of_the_valence_band_top_percent": {"O 2p": 51, "Mn 3d": 21, "Ag 4d": 20, "Pd 4d": 5, "the rest": 3}, "shares_within_0.3_eV_of_the_conduction_band_bottom_percent": {"Pd 4d": 37, "O 2p": 36, "Mn 3d": 9, "Ag 4d": 5, "the rest": 13}, "shares_of_the_highest_filled_state_percent": {"O 2p": 52, "Ag 4d": 23, "Mn 3d": 17, "Pd 4d": 6, "the rest": 3}, "shares_of_the_lowest_empty_state_percent": {"Pd 4d": 46, "O 2p": 30, "Ag 4d": 6, "the rest": 18}}, "structure": {"cell": {"a": 5.892, "b": 6.247, "c": 9.224}, "sites": [["Ag", "4e", 0, 0.25, 0.6482], ["Mn", "4c", 0.25, 0.25, 0.25], ["Pd", "4a", 0, 0, 0], ["O", "8h", 0, 0.0461, 0.219], ["O", "8i", 0.2189, 0.25, 0.0096]], "relaxed_in": "r²SCAN+U (U = 1.7 eV on Mn)", "starting_structure": "a calculated one from the Alexandria database"}, "ground_state": {"method": "r²SCAN+U", "program": "our DFT code", "energy_above_hull_meV_per_atom": 63, "magnetic_order": "antiferromagnetic"}, "notes_on_the_results": {"notes": ["The remaining notes are on the crystal's structure and ground state.", "The electrons with a U may settle in several states, and this is the lowest that a search found in this cell."]}, "run_times": {"this_property": ["Our DFT code, r²SCAN+U single point with density of states (14 atoms, 7×7×7 k-mesh, 12×12×12 k-mesh for the density of states, spin-polarised): 2.6 min on 16 vCPUs (AMD EPYC)."]}}